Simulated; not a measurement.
{"formula": "NiIr2Ge4", "space_group": "C2/m", "property": "electric field gradients and quadrupole couplings", "method": {"name": "r²SCAN", "program": "our DFT code", "known_error": "These runs use's own PAW data, which differ from the ground state's."}, "notes": ["The gradients are for atoms at rest. Vzz is the tensor's principal value of largest size. A coupling is the size of eQVzz/h, for the isotope's tabulated quadrupole moment Q (Stone, IAEA, INDC(NDS)-0833, 2021). A site's number counts its element's sites in the structure's order.", "Spin–orbit coupling is left out, which can move the gradients at and beside Ir. In our tests it moved some heavy elements' by next to nothing, and Bi's in Bi₂Se₃ by over half."], "caution": "Some of these results are doubtful; see the notes after them.", "structure": {"cell": {"a": 11.644, "b": 3.585, "c": 6.159, "beta": 115.61}, "sites": [["Ni", "2a", 0, 0, 0], ["Ir", "4i", 0.2546, 0, 0.3067], ["Ge", "4i", 0.1553, 0, 0.8462], ["Ge", "4i", 0.409, 0, 0.7209]], "relaxed_in": "r²SCAN", "starting_structure": "a calculated one from the Alexandria database"}, "values": {"sites": {"Ni": {"Vzz_1e21_V_per_m2": -2.82, "asymmetry": 0.7, "isotope": "61Ni", "quadrupole_coupling_size_MHz": 11.1, "highest_NQR_line_MHz": 5.97}, "Ir": {"Vzz_1e21_V_per_m2": 14.1, "asymmetry": 0.52, "Vzz_axis": "along b", "isotope": "191Ir", "quadrupole_coupling_size_MHz": 277, "highest_NQR_line_MHz": 145}, "Ge1": {"Vzz_1e21_V_per_m2": -12.3, "asymmetry": 1.0, "isotope": "73Ge", "quadrupole_coupling_size_MHz": 58.4, "highest_NQR_line_MHz": 8.9}, "Ge2": {"Vzz_1e21_V_per_m2": 14.3, "asymmetry": 0.69, "isotope": "73Ge", "quadrupole_coupling_size_MHz": 67.6, "highest_NQR_line_MHz": 10.8}}}, "ground_state": {"method": "r²SCAN", "program": "our DFT code", "energy_above_hull_meV_per_atom": 66, "magnetic_order": "none"}, "notes_on_the_results": {"notes": ["By Löwdin's projections in our DFT code, Ir's d orbitals hold 8.09 electrons, and dxy + dx²−y² − (dxz + dyz)/2 − dz² is −0.06, with z along the axis of Vzz. These counts move charge from anions to cations, so they compare only between sites with like neighbours, and to about 0.03 electron. A positive imbalance makes Vzz more positive, but uneven p orbitals, which aren't counted, often outweigh it.", "The gradient at Ir is less sure than the known error says.", "The gradient at Ni is less sure than the known error says. In our repeats of gradients over 0.3 × 10²¹ V/m² that passed our other checks, our DFT code's and VASP's sizes differed by over a quarter at 17 of 48 sites of Ni, against 4% of the sites of most other elements.", "At Ni, Ge1 and Ge2, a coarser mesh of k-points may change the gradient by up to a quarter, or by 0.04 × 10²¹ V/m² where it is small.", "Where the asymmetry is near 1, Vzz's sign and axis say little."]}, "run_times": {"this_property": ["Our DFT code, r²SCAN single point with electric field gradients (7 atoms, 3,900 k-points): 41 s on 16 vCPUs (Intel Xeon).", "Our DFT code, r²SCAN single point with electric field gradients on a coarser k-mesh as a check (7 atoms, 1,620 k-points): 53 s on 4 vCPUs (Intel Xeon).", "Our DFT code, r²SCAN single point (7 atoms, 784 k-points): 14 s on 16 vCPUs (AMD EPYC).", "Together these used 18 vCPU-minutes."]}}